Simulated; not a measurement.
{"formula": "Ag4Al3", "space_group": "Cm", "property": "orbital make-up of the electronic states", "method": {"name": "r²SCAN, with Löwdin's projections of the states", "program": "our DFT code", "known_error": "In our tests on 61 crystals, our DFT code and VASP agreed within 0.05 eV on a centre and 1 point on a share nine times in ten, but another choice of orbitals often changes a share by 10 to 60% of itself, and typically moves a centre by 0.1 eV, or by 0.3 for an early metal's d and 0.7 for a metal's p."}, "notes": ["Our DFT code projects the states on free atoms' orbitals, made orthogonal by Löwdin's method, and our own script averages over energy, so counts and shares are approximate.", "A shell's centre is the mean energy of the middle 80% of its filled states, over all its element's atoms, and its marks are the means around their 10% and 90% points. Its count includes its share of the bonds, so a formally empty shell has one too.", "Energies are from the Fermi level, and states are counted down to −12 eV, or −17 for Al 3p. A shell may have gaps between its marks, so its centre is a mean and needn't be a level. Weight in a distant band can pull a mark far out, and the centre too.", "Densities of states are of both spins, and are converged to about 5%, except beside narrow peaks and in dips. Those at the Fermi level are averaged over about 0.1 eV, so beside a steep edge they take in its tail."], "caution": "Some of these results are doubtful; see the notes after them.", "values": {"filled_shells": {"Ag 4d": {"electrons_per_atom": 9.8, "centre_eV": -5.63, "lower_mark_eV": -6.9, "upper_mark_eV": -4.2}, "Al 3p": {"electrons_per_atom": 2.4, "centre_eV": -4.1, "lower_mark_eV": -8.0, "upper_mark_eV": -0.8}}, "states_at_the_fermi_level_per_eV_per_atom": 0.32, "mean_states_per_eV_per_atom_in_ranges_from_the_fermi_level": {"−1.5 to 0 eV": 0.28, "−0.3 to 0 eV": 0.27, "0 to 0.3 eV": 0.33, "0 to 1.5 eV": 0.29}, "shares_at_the_fermi_level_percent": {"Al 3p": 44, "Ag 4d": 10, "the rest": 46}, "states_at_the_fermi_level_per_eV_per_atom_of_its_element": {"Ag 4d": 0.055, "Al 3p": 0.33}}, "structure": {"cell": {"a": 12.12, "b": 2.96, "c": 6.906, "beta": 111.66}, "sites": [["Ag", "2a", 0, 0, 0], ["Ag", "2a", 0.1346, 0, 0.4365], ["Ag", "2a", 0.2803, 0, 0.8565], ["Ag", "2a", 0.7228, 0, 0.16], ["Al", "2a", 0.4267, 0, 0.2894], ["Al", "2a", 0.5686, 0, 0.7231], ["Al", "2a", 0.8534, 0, 0.5785]], "relaxed_in": "r²SCAN", "starting_structure": "a calculated one from the Alexandria database"}, "ground_state": {"method": "r²SCAN", "program": "our DFT code", "energy_above_hull_meV_per_atom": 29, "magnetic_order": "none"}, "notes_on_the_results": {"notes": ["Within 1.5 eV of the Fermi level the density of states, per eV and atom and averaged over about 0.1 eV, is highest (0.33) at +0.15 eV. Within 1.5 eV of the Fermi level it is lowest (0.25) at +0.60 eV.", "The rest of the states lies in shells that aren't named, such as most elements' outer s, or in no orbital, as between the atoms. At the Fermi level it is so large that the named shells are a poor description. Most metals' empty p shells aren't projected on, so their neighbours' counts and shares take in part of that weight.", "The remaining notes are on the crystal's structure and ground state.", "The crystal's relaxation began in space group P1 with 7 atoms in the primitive cell, and ended within 0.03 Å of the higher symmetry of space group Cm.", "Another structure of this formula, one from Alexandria in space group Immm, lies 16 meV per atom below the crystal."]}, "run_times": {"this_property": ["Our DFT code, r²SCAN single point with density of states (7 atoms, 504 k-points, 2,760-point k-mesh for the density of states): 51 s on 16 vCPUs (AMD EPYC)."]}}